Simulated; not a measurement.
{"formula": "Na3Ba2PaSe6", "space_group": "C2/m", "property": "relaxed structure and formation energy", "method": {"name": "r²SCAN+rVV10", "program": "dft", "known_error": "On compounds of Pa to Cm in our tests, with or without rVV10, it missed over 50 measured formation enthalpies by 0.07 to 0.08 eV per atom and 147 volumes by 2.2% on average. Its competing phases and elements may have used any of our builds. Put on one zero, their energies agreed within 0.13 meV per atom in nine of ten, but about one magnetic run in fifty ended in another state."}, "notes": ["A learned potential took the relaxation's first steps, and DFT finished it. No distortion of lower symmetry was looked for, except any that an order of spins or orbitals brings, so the crystal may be unstable against one.", "The values with spin–orbit coupling rest on a further run, with no atom moved. All the others leave it out. With Pa to Cm we haven't tested the coupling's effect on the formation energy against measurement, and it can differ much between functionals and between programs.", "The hull is built from a list of measured and predicted phases of these elements, in the same method. Most of those were relaxed by a learned potential and then loosely by DFT, which in a few left the potential's cell as it was.", "In our tests the cohesive energies of Th to Cm missed by up to 1 eV per atom.", "A label such as Na1 counts that element's sites, in the structure's order.", "The formation energy is relative to bcc Na, bcc Ba, tetragonal Pa and trigonal Se.", "Our list of phases has no other structure of this formula, so none was compared.", "Few compounds of Pa have been made, so a missing competing phase is likelier than usual.", "Protactinium has no stable isotope, so this crystal is radioactive.", "The gap in r²SCAN+rVV10 is typically 20 to 30% too narrow, by our tests.", "With spin–orbit coupling a gap in r²SCAN+rVV10 is usually too narrow, so it needn't be nearer the real one than the gap without."], "values": {"formation_energy_eV_per_atom": -1.793, "energy_above_hull_meV_per_atom": 23, "cohesive_energy_eV_per_atom": 4.37, "band_gap_eV": 1.79, "gap_is_direct": true, "least_direct_gap_eV": 1.79, "density_g_per_cm3": 4.91, "volume_Å3_per_atom": 29.56, "magnetic_order": "none", "formation_energy_with_spin_orbit_eV_per_atom": -1.8, "band_gap_with_spin_orbit_eV": 1.67, "least_direct_gap_with_spin_orbit_eV": 1.68, "dimensions_of_bonding": 3, "is_polar": false, "nearest_neighbours_Å": {"Pa–Se": 2.78, "Na–Se": 2.98, "Ba–Se": 3.2}, "neighbours": {"Na1": "6 Se (4 at 2.98 and 2 at 3.43 Å) [NaSe₆ octahedron, uneven bonds, angles 83 to 97°]", "Na2": "6 Se (4 at 2.99 and 2 at 3.42 Å) [NaSe₆ octahedron, uneven bonds, angles 82 to 97°]", "Ba": "6 Se (2 at 3.20, 2 at 3.22 and 2 at 3.24 Å) [BaSe₆ octahedron, angles 76 to 97°]", "Pa": "6 Se (2 at 2.78 and 4 at 2.82 Å) [PaSe₆ octahedron]", "Se1": "1 Pa at 2.78 Å, 3 Na (2 at 2.99 and 1 at 3.43 Å) and 2 Ba at 3.20 Å", "Se2": "1 Pa at 2.82 Å, 3 Na (1 at 2.98, 1 at 2.99 and 1 at 3.42 Å) and 2 Ba at 3.22 and 3.24 Å"}, "lowest_mixture_of_other_formulas": [{"formula": "Na3PaSe4", "space_group": "P2/c", "share_of_atoms": 0.667, "formation_energy_eV_per_atom": -1.528, "structure_is_by_analogy": true}, {"formula": "BaSe", "space_group": "Fm-3m", "share_of_atoms": 0.333, "formation_energy_eV_per_atom": -2.395, "structure_is_from": "the Materials Project"}], "energy_above_that_mixture_meV_per_atom": 23}, "structure": {"cell": {"a": 7.785, "b": 13.523, "c": 7.235, "beta": 111.37}, "sites": [["Na", "2a", 0, 0, 0], ["Na", "4g", 0, 0.3378, 0], ["Ba", "4h", 0, 0.1678, 0.5], ["Pa", "2d", 0, 0.5, 0.5], ["Se", "4i", 0.2857, 0, 0.7339], ["Se", "8j", 0.2286, 0.3537, 0.7473]], "relaxed_in": "r²SCAN+rVV10", "before_relaxation": {"source": "a calculated one from the Alexandria database", "space_group": "C2/m", "cell": {"a": 7.86, "b": 13.73, "c": 7.398, "beta": 110.63}, "sites": [["Na", "2a", 0, 0, 0], ["Na", "4g", 0, 0.3463, 0], ["Ba", "4h", 0, 0.1686, 0.5], ["Pa", "2d", 0, 0.5, 0.5], ["Se", "4i", 0.2817, 0, 0.7284], ["Se", "8j", 0.2241, 0.3553, 0.7417]]}}, "notes_on_the_results": {"notes": ["Through its 6 Se, each Na shares edges with 6 Na, 4 Ba and 2 Pa, and corners with 4 Ba and 2 Pa. Through its 6 Se, Ba shares edges with 6 Na, 3 Ba and 3 Pa, and corners with 6 Na. Through its 6 Se, Pa shares edges with 6 Na and 6 Ba, and corners with 6 Na.", "No moments survive from a start with parallel spins.", "The band gap is direct, at the zone-boundary point k = (0, 1, 0.5). Here k is in the reciprocal axes of the conventional cell."]}, "run_times": {"relaxation_and_ground_state": ["The learned potential PET-MAD, first guess at the structure, which DFT may not use (12 atoms): 9 s on 4 vCPUs (AMD EPYC).", "r²SCAN+rVV10 single point, 2 runs (12 atoms): 11 s (3×3×3 k-mesh) and 27 s (30 k-points, spin-polarised) on 4 vCPUs (Intel Xeon).", "r²SCAN+rVV10 single point (12 atoms, 5×5×5 k-mesh): 11 s on 16 vCPUs (Intel Xeon).", "r²SCAN+rVV10 relaxation (12 atoms, 30 k-points, 5 steps): 23 s on 16 vCPUs (Intel Xeon).", "r²SCAN+rVV10 single point with band energies, 2 runs (12 atoms, 30 k-points): 8 s (bands at 82 k-points) and 20 s (bands at 56 k-points) on 16 vCPUs.", "r²SCAN+rVV10 single point with band energies (12 atoms, 30 k-points, bands at 15 k-points): 28 s on 4 vCPUs (Intel Xeon).", "r²SCAN+rVV10+SOC single point with band energies, 2 runs (12 atoms, 3×3×3 k-mesh): 18 s (bands at 11 k-points) and 20 s (with a search for the band edges over many further k-points) on 16 vCPUs (Intel Xeon).", "Together these used 32 vCPU-minutes."]}}